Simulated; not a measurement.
{"formula": "Zn4V2O9", "space_group": "P-3c1", "property": "spin–orbit splittings at the band edges", "method": {"name": "r²SCAN with spin–orbit coupling", "program": "dft", "known_error": "In our tests on 11 semiconductors with no atom heavier than tellurium, r²SCAN's split-off energies were typically 5% under the measured ones (in Carrier and Wei, arXiv:cond-mat/0403409), while its gaps are usually too narrow, and its spin splittings have had only one test against measurement (Sakano et al., arXiv:1205.3005)."}, "notes": ["The bands, and so the gap, were made self-consistent with spin–orbit coupling, with no atom moved.", "The crystal has an inversion, which with time reversal keeps every level twofold, so no band's spins are split.", "The remaining notes are on the crystal's structure and ground state.", "The gap in r²SCAN is typically 20 to 30% too narrow, by our tests."], "caution": "The crystal's structure or ground state is in some doubt; see the notes after the results.", "values": {"r²SCAN_gap_without_the_coupling_eV": 1.64, "r²SCAN_gap_with_the_coupling_eV": 1.63, "valence_top_at": "Γ", "conduction_bottom_at": "Γ", "valence_spin_splitting_meV": 0, "valence_spin_splitting_coefficient_α_eV_Å": 0, "conduction_spin_splitting_meV": 0, "conduction_spin_splitting_coefficient_α_eV_Å": 0}, "structure": {"cell": {"a": 5.062, "c": 13.608}, "sites": [["Zn", "4d", "1/3", "2/3", 0.0181], ["Zn", "4d", "1/3", "2/3", 0.2943], ["V", "4c", 0, 0, 0.1413], ["O", "6f", 0.2783, 0, 0.25], ["O", "12g", 0.0206, 0.3244, 0.914]], "relaxed_in": "r²SCAN", "starting_structure": "a calculated one from the Alexandria database"}, "ground_state": {"method": "r²SCAN", "program": "dft", "energy_above_hull_meV_per_atom": 62, "magnetic_order": "none"}, "notes_on_the_results": {"notes": ["Without the coupling, neither edge is a threefold level that lies clear of the other bands, so no split-off energy is given.", "The remaining notes are on the crystal's structure and ground state.", "Another structure of this formula, a measured one (COD 2002364) in space group P2_1, lies 54 meV per atom below the crystal."]}, "run_times": {"this_property": ["r²SCAN+SOC single point with band energies (30 atoms, 36 k-points, with a search for the band edges over many further k-points): 22 s on 16 vCPUs (AMD EPYC)."]}}